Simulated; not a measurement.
{"material": "amorphous SiO₂/largely crystalline HfO₂ with an oxide layer of 75% La and 25% Sm", "family": "dipole layers between amorphous silica and largely crystalline hafnia", "design": {"dopant": "La", "codopant": "Sm", "share": 25}, "added_cations_1e14_per_cm2": {"La": 5.44, "Sm": 1.81}, "method": "Learned potentials made this structure. NEP89 quenched the two films, and PET-MAD relaxed them, and then, with every mass set to 25 u, melted the middle of the stack at 5000 K, held it at 3200 K for 4.5 ps, cooled it to 1400 K in 9 ps and then to 100 K, and relaxed it. r²SCAN in our DFT code at 500 eV (PAW, Γ point, dipole correction) then relaxed it for up to 12 steps, towards 0.12 eV/Å. Atoms tagged 0 stayed where the potentials put them, and those tagged 2 moved as one body. The undoped stacks' and crystalline oxides' values were calculated beforehand in our DFT code, with the same PAW files. A threshold shift is the vacuum step of a blank, which is the same stack with a layer of HfO₂, less this stack's. The learned potential is poor for open 4f shells, so it melted Y in place of Sm, and only the DFT relaxation tells the two apart. There Sm is trivalent, with its 4f electrons held in the core, so their levels are left out of the gap.", "check_against_measurements": "This method missed its check: for six elements, differences between mean shifts were 0.32 V off, where 0.25 was allowed and predicting no change gives 0.44. That supports a large change's direction, and not its size. The other quantities are unchecked. No measured shift was compared for Sm.", "limits": "There is no silicon channel, gate metal or fixed charge, and the layer was put at the interface by hand. The potentials have no explicit long-range electrostatics. PET-MAD's energies favour large dipoles more than r²SCAN's do, so it probably exaggerates differences between layers. The slab's free faces can set its gap. The melt's height is fixed by an assumed volume for each oxide, which the added thickness mostly repeats.", "note": "This is one small glass. Its step scatters from glass to glass by 0.6 to 1.2 V, depending on the layer, so only the mean of many is a prediction. A state's shares are as our DFT code divides it among the atoms, and another division would give other shares.", "caution": "Some of these results are doubtful; see the notes after them.", "zero_of_the_shifts": "The blank only adds HfO₂ to HfO₂, which should shift nothing, yet its vacuum step lies 0.26 ± 0.05 V from that of the stack with no layer, for an unknown cause. So the zero of these shifts is unsure by about that much, and those from the blank were mostly more negative than the measured ones.", "threshold_shift_of_all_cells_V": {"mean": -0.629, "standard_error": 0.072, "cells": 127, "mean_from_the_stack_with_no_layer": -0.373}, "r2SCAN": {"vacuum_step_hafnia_less_silica_eV": -1.804, "slab_gap_eV": 4.211, "highest_filled_state_shares": {"Si": 0.0, "O": 0.95, "Hf": 0.03, "La": 0.02, "Sm": 0.01}, "lowest_empty_state_shares": {"Si": 0.0, "O": 0.39, "Hf": 0.59, "La": 0.01, "Sm": 0.01}, "threshold_shift_V": -0.598, "largest_force_left_eV_per_angstrom": 0.074, "dopants": {"La": {"effective_coordination_number": 5.3, "oxygen_bond_angstrom": 2.431, "share_of_its_oxygens_on_Si": 0.42, "share_of_its_oxygens_on_Hf": 0.58}, "Sm": {"effective_coordination_number": 5.02, "oxygen_bond_angstrom": 2.334, "share_of_its_oxygens_on_Si": 0.36, "share_of_its_oxygens_on_Hf": 0.64}}, "Si_O_Si_bridges": 41, "oxygens_on_one_Si": 14, "O_O_bonds": 0}, "structure_from_the_learned_potentials": {"cell_angstrom": [10.5, 10.5, 29.0], "elements": "Si O O O O O Si Si Si O O Si O O O O Si O Si O O Si Si O O O Si O O Si O O Si Si O Si O Si O O Si Si Si O O O O O Si O O O O O O O O O Si O O O Si O Si O Si O O O Si O Hf Hf Hf O O O O O O O O O O O O Hf Hf Hf O O Hf Hf Hf O Hf Hf O Hf Hf O O O O O Hf O O O Hf Hf O Hf O O O Hf O Hf O O O O O O O O Hf O O O O O O Hf Hf Hf O Hf O O O O O O La O O O O La O O La O La O Sm O La O Sm La", "tags": "11100010111010010101100000010100011110001100100101010010101101101001010122221122211221111112112221212121112211112111221221111222221221212221112211111111111111111111", "positions_angstrom": [[8.982, 4.86, 11.246], [8.895, 5.148, 9.65], [1.668, 8.416, 14.232], [1.648, 9.165, 5.395], [3.771, 7.743, 5.018], [7.476, 1.032, 5.658], [0.242, 0.873, 11.421], [8.667, 5.42, 8.072], [4.694, 3.466, 14.813], [10.108, 8.896, 16.411], [4.615, 5.961, 11.447], [5.131, 8.196, 5.804], [9.757, 9.259, 13.845], [7.151, 5.95, 7.952], [3.136, 3.356, 6.961], [9.411, 1.294, 12.167], [9.757, 3.975, 6.049], [8.986, 6.201, 12.166], [4.71, 3.02, 6.933], [4.457, 0.74, 9.779], [1.814, 4.103, 9.318], [0.182, 9.459, 6.011], [2.316, 7.725, 5.714], [6.136, 0.165, 7.681], [9.752, 8.157, 5.674], [8.655, 4.036, 7.238], [6.038, 0.501, 6.121], [1.074, 10.212, 12.221], [9.465, 2.635, 5.244], [1.432, 3.679, 10.864], [4.958, 1.707, 5.995], [1.26, 6.576, 5.295], [10.224, 6.617, 5.859], [3.632, 7.324, 11.252], [4.919, 3.241, 11.145], [5.211, 2.2, 9.954], [7.593, 8.922, 15.264], [5.891, 5.716, 6.963], [1.317, 1.88, 8.262], [0.708, 3.971, 6.766], [5.948, 0.126, 9.298], [4.204, 4.479, 11.948], [0.189, 0.71, 8.421], [9.818, 6.382, 7.431], [5.975, 0.111, 12.616], [0.458, 9.828, 7.587], [9.933, 0.17, 5.296], [6.701, 1.476, 10.038], [9.016, 1.282, 6.012], [1.289, 2.111, 11.137], [6.062, 6.858, 5.789], [10.412, 0.308, 9.931], [9.345, 1.273, 7.632], [4.539, 5.926, 7.854], [3.594, 7.627, 9.668], [2.402, 7.455, 7.324], [4.362, 8.602, 11.948], [9.585, 5.311, 5.121], [0.828, 9.742, 13.763], [2.613, 4.22, 11.863], [4.741, 8.423, 7.375], [2.204, 6.989, 11.824], [9.146, 8.518, 15.175], [5.104, 2.772, 8.477], [5.892, 9.221, 11.813], [5.697, 9.625, 5.298], [1.774, 3.389, 7.831], [0.09, 4.41, 11.429], [5.662, 4.224, 6.363], [4.754, 4.492, 13.502], [3.788, 7.325, 8.131], [6.269, 9.329, 10.18], [4.444, 4.525, 23.543], [7.944, 9.778, 23.561], [6.194, 1.861, 22.446], [7.944, 0.746, 22.168], [2.779, 6.989, 20.359], [4.595, 7.624, 17.932], [6.196, 8.483, 23.93], [4.445, 3.272, 21.958], [7.948, 8.527, 21.975], [9.977, 7.186, 20.386], [1.129, 8.03, 18.616], [6.192, 5.672, 23.975], [6.191, 0.427, 23.982], [7.273, 8.799, 18.295], [6.346, 2.36, 20.224], [1.87, 4.261, 16.406], [4.353, 8.328, 19.855], [6.913, 2.095, 16.362], [6.15, 7.44, 20.405], [4.444, 0.745, 22.161], [8.138, 3.836, 19.76], [0.871, 2.768, 19.614], [4.444, 9.779, 23.558], [0.944, 0.746, 22.161], [0.944, 4.527, 23.548], [3.3, 0.572, 18.714], [4.447, 8.525, 21.974], [5.186, 5.723, 17.293], [7.943, 4.525, 23.546], [0.826, 5.765, 17.528], [2.694, 0.429, 23.979], [9.161, 6.885, 14.893], [8.187, 0.959, 17.463], [0.961, 0.653, 18.953], [2.696, 7.115, 22.455], [9.691, 3.233, 23.921], [6.662, 6.613, 16.303], [3.364, 5.658, 16.47], [4.311, 3.42, 19.804], [1.094, 6.078, 19.517], [9.697, 8.486, 23.931], [8.048, 7.746, 19.764], [7.832, 3.501, 17.817], [2.724, 1.972, 20.33], [7.945, 6.001, 22.163], [9.694, 1.864, 22.45], [10.147, 4.48, 19.665], [9.696, 7.116, 22.456], [2.696, 5.674, 23.976], [4.507, 8.62, 15.384], [2.78, 10.278, 16.978], [8.08, 5.878, 18.978], [5.086, 10.143, 19.197], [2.696, 3.234, 23.913], [0.94, 3.273, 21.964], [9.695, 0.428, 23.982], [2.694, 1.862, 22.444], [7.944, 3.273, 21.961], [4.237, 2.3, 18.211], [9.694, 5.674, 23.976], [0.946, 5.998, 22.162], [5.506, 2.132, 14.4], [0.945, 8.524, 21.974], [0.676, 9.335, 19.974], [0.944, 9.78, 23.557], [6.195, 7.116, 22.454], [6.193, 3.231, 23.915], [6.114, 8.818, 16.593], [5.365, 4.893, 19.059], [9.413, 2.146, 20.196], [4.446, 5.998, 22.157], [2.694, 8.486, 23.928], [3.19, 3.113, 15.259], [2.358, 4.362, 19.495], [7.092, 6.388, 13.595], [5.651, 4.021, 16.03], [1.25, 0.453, 14.744], [0.87, 2.896, 17.546], [5.778, 0.34, 16.366], [0.609, 6.345, 13.232], [8.171, 2.245, 14.94], [0.627, 4.8, 15.055], [3.98, 0.197, 14.741], [7.869, 3.919, 11.937], [2.296, 7.974, 16.53], [6.842, 8.071, 12.409], [7.49, 1.859, 12.814], [2.756, 9.636, 20.077], [10.44, 0.756, 16.713], [9.171, 9.627, 19.85], [7.433, 0.409, 19.352], [9.052, 5.407, 16.863]]}, "structure_after_r2SCAN": {"cell_angstrom": [10.5, 10.5, 29.0], "elements": "Si O O O O O Si Si Si O O Si O O O O Si O Si O O Si Si O O O Si O O Si O O Si Si O Si O Si O O Si Si Si O O O O O Si O O O O O O O O O Si O O O Si O Si O Si O O O Si O Hf Hf Hf O O O O O O O O O O O O Hf Hf Hf O O Hf Hf Hf O Hf Hf O Hf Hf O O O O O Hf O O O Hf Hf O Hf O O O Hf O Hf O O O O O O O O Hf O O O O O O Hf Hf Hf O Hf O O O O O O La O O O O La O O La O La O Sm O La O Sm La", "tags": "11100010111010010101100000010100011110001100100101010010101101101001010122221122211221111112112221212121112211112111221221111222221221212221112211111111111111111111", "positions_angstrom": [[9.088, 4.742, 11.177], [8.981, 5.161, 9.623], [2.065, 8.169, 14.019], [1.648, 9.165, 5.395], [3.771, 7.743, 5.018], [7.476, 1.032, 5.658], [0.533, 0.752, 11.396], [8.667, 5.42, 8.072], [5.017, 3.414, 14.68], [10.503, 8.865, 16.165], [4.642, 5.922, 11.329], [5.131, 8.196, 5.804], [10.172, 8.909, 13.574], [7.151, 5.95, 7.952], [3.136, 3.356, 6.961], [9.822, 1.15, 12.334], [9.757, 3.975, 6.049], [9.127, 6.008, 12.184], [4.71, 3.02, 6.933], [4.488, 0.716, 9.786], [1.919, 4.073, 9.32], [0.182, 9.459, 6.011], [2.316, 7.725, 5.714], [6.136, 0.165, 7.681], [9.752, 8.157, 5.674], [8.655, 4.036, 7.238], [6.038, 0.501, 6.121], [1.415, 9.996, 11.966], [9.465, 2.635, 5.244], [1.571, 3.574, 10.848], [4.958, 1.707, 5.995], [1.26, 6.576, 5.295], [10.224, 6.617, 5.859], [3.679, 7.292, 11.186], [4.945, 3.202, 11.12], [5.25, 2.17, 9.934], [7.98, 8.811, 15.004], [5.891, 5.716, 6.963], [1.317, 1.88, 8.262], [0.708, 3.971, 6.766], [5.956, 0.085, 9.286], [4.285, 4.465, 11.906], [0.189, 0.71, 8.421], [9.818, 6.382, 7.431], [6.069, -0.027, 12.552], [0.458, 9.828, 7.587], [9.933, 0.17, 5.296], [6.738, 1.431, 10.014], [9.016, 1.282, 6.012], [1.578, 1.994, 11.098], [6.062, 6.858, 5.789], [10.437, 0.339, 9.938], [9.345, 1.273, 7.632], [4.539, 5.926, 7.854], [3.662, 7.714, 9.64], [2.402, 7.455, 7.324], [4.444, 8.509, 11.945], [9.585, 5.311, 5.121], [1.225, 9.47, 13.502], [2.679, 4.202, 11.9], [4.741, 8.423, 7.375], [2.217, 6.931, 11.624], [9.528, 8.364, 14.991], [5.104, 2.772, 8.477], [5.98, 9.087, 11.738], [5.697, 9.625, 5.298], [1.774, 3.389, 7.831], [0.167, 4.209, 11.348], [5.662, 4.224, 6.363], [4.922, 4.499, 13.424], [3.788, 7.325, 8.131], [6.295, 9.262, 10.106], [4.855, 4.491, 23.296], [8.356, 9.744, 23.314], [6.605, 1.827, 22.199], [8.355, 0.712, 21.922], [3.19, 6.931, 20.118], [4.986, 7.591, 17.695], [6.607, 8.449, 23.683], [4.856, 3.238, 21.711], [8.359, 8.493, 21.728], [10.385, 7.104, 20.145], [1.564, 7.987, 18.387], [6.603, 5.638, 23.728], [6.602, 0.392, 23.735], [7.716, 8.715, 18.021], [6.713, 2.344, 20.029], [2.29, 4.186, 16.296], [4.77, 8.281, 19.616], [7.294, 2.055, 16.178], [6.573, 7.406, 20.158], [4.855, 0.711, 21.914], [8.53, 3.821, 19.569], [1.263, 2.701, 19.368], [4.855, 9.745, 23.311], [1.355, 0.712, 21.914], [1.355, 4.492, 23.301], [3.728, 0.516, 18.468], [4.858, 8.491, 21.727], [5.567, 5.688, 17.099], [8.354, 4.491, 23.299], [1.222, 5.738, 17.293], [3.105, 0.395, 23.732], [9.518, 6.716, 14.857], [8.66, 0.885, 17.123], [1.387, 0.613, 18.714], [3.107, 7.081, 22.208], [10.102, 3.199, 23.674], [6.966, 6.582, 16.05], [3.764, 5.6, 16.262], [4.759, 3.341, 19.56], [1.498, 6.03, 19.273], [10.108, 8.451, 23.684], [8.466, 7.663, 19.484], [8.153, 3.355, 17.685], [3.145, 1.936, 20.08], [8.356, 5.966, 21.916], [10.104, 1.83, 22.203], [10.544, 4.423, 19.404], [10.107, 7.082, 22.209], [3.107, 5.64, 23.729], [4.9, 8.568, 15.152], [3.16, 10.247, 16.749], [8.482, 5.792, 18.713], [5.506, 10.066, 18.92], [3.106, 3.2, 23.666], [1.351, 3.239, 21.717], [10.106, 0.394, 23.736], [3.105, 1.828, 22.197], [8.355, 3.239, 21.714], [4.694, 2.229, 17.958], [10.105, 5.64, 23.729], [1.357, 5.964, 21.915], [5.83, 2.112, 14.194], [1.356, 8.49, 21.727], [1.119, 9.297, 19.73], [1.355, 9.746, 23.31], [6.606, 7.082, 22.207], [6.604, 3.197, 23.668], [6.497, 8.781, 16.367], [5.751, 4.866, 18.872], [9.814, 2.086, 19.978], [4.857, 5.964, 21.91], [3.105, 8.452, 23.681], [3.55, 2.973, 15.174], [2.746, 4.29, 19.128], [7.254, 6.369, 13.597], [6.012, 3.987, 15.848], [1.654, 0.209, 14.446], [1.145, 2.857, 17.321], [6.203, 0.286, 16.119], [0.8, 6.138, 13.113], [8.496, 2.419, 14.764], [1.004, 4.602, 14.942], [4.342, 0.148, 14.463], [7.963, 3.751, 11.726], [2.718, 7.902, 16.282], [6.98, 7.957, 12.248], [7.739, 1.714, 12.645], [3.19, 9.596, 19.853], [10.908, 0.678, 16.414], [9.616, 9.529, 19.611], [7.903, 0.384, 19.101], [9.553, 5.092, 16.614]]}, "notes_on_the_results": {"known_limit": "Where our DFT code holds a lanthanide's 4f shell in the core, it uses pslibrary's PAW files with an added f projector. That projector was set by agreement with VASP, so a repeat in VASP isn't wholly independent. "}, "run_times": ["melt and quench of 2 cells with the learned potential PET-MAD, 64 runs (164 atoms): 2,258 to 6,462 s each on 4 vCPUs (AMD EPYC, Intel Xeon).", "r²SCAN relaxation in our DFT code, 128 runs (164 atoms): 135 to 974 s each on 16 vCPUs (AMD EPYC, Intel Xeon).", "HSE06 single point in our DFT code, 4 runs (164 atoms): 419 to 680 s each on 16 vCPUs (AMD EPYC, Intel Xeon)."]}